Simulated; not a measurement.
{"formula": "La10Se19", "space_group": "P4_2/n", "property": "point defect", "of": {"defect": "N on Se's site", "site": ["Se", "8g", 0.0708, 0.6145, 0.7492]}, "method": {"name": "r²SCAN+rVV10 supercell at one k-point, searched from several starting structures in PBEsol, corrected for its size, and set against HSE06's band edges", "program": "VASP 6.6.1, with our DFT code for the band edges and the permittivity, and pydefect 0.10.1 for the correction", "known_error": "Twenty-four acceptors' levels were 0.26 eV from measured ones on average, and mostly too deep; formation energies were 0.5 eV off for Schottky and Frenkel pairs, nearly all in halides, and a like calculation of neutral oxygen vacancies was 0.8 eV off."}, "notes": ["Charges from +1 to −1 were calculated, in a supercell of 58 atoms whose images lie 9.5 Å apart. There, at one mean-value k-point, away from Γ, VASP relaxed twelve defect structures with PBEsol, and then, with r²SCAN+rVV10, the best at each charge that the defect held. A relaxation stops, often at its first step in the second functional, once it is predicted to gain under 4 meV more in the first or 8 meV in the second, and that gain is counted. One that runs out of steps may have up to 50 meV left. The size correction (after Kumagai and Oba) uses a static permittivity of 16 to 29 by axis. Of three sites it is on the one that is lowest at a charge of −1, by 0.47 and 1.02 eV in PBEsol. Its other charges were started only there, and on another site its levels may differ. Of the six sites that Se has, only three were calculated.", "N₂ is taken as no richer than at 1000 K and 1 bar, and all else is at 0 K."], "caution": "Some of these results are doubtful; see the notes after them.", "structure": {"origin_choice": 2, "cell": {"a": 9.462, "c": 17.107}, "sites": [["La", "4e", 0.75, 0.25, 0.1153], ["La", "8g", 0.043, 0.1528, 0.3795], ["La", "8g", 0.0543, 0.1482, 0.8964], ["Se", "2a", 0.25, 0.25, 0.25], ["Se", "4e", 0.75, 0.25, 0.4341], ["Se", "8g", 0.028, 0.6786, 0.2504], ["Se", "8g", 0.0486, 0.1522, 0.0736], ["Se", "8g", 0.0525, 0.1488, 0.5631], ["Se", "8g", 0.0708, 0.6145, 0.7492]], "relaxed_in": "r²SCAN+rVV10", "starting_structure": "a calculated one from the Materials Project"}, "values": {"host_band_gap_eV": 1.05, "stable_charges": [1, -1], "further_charges_may_be_stable": true, "transition_levels": [{"charges": "+1/-1", "above_valence_band_eV": 0.06, "below_conduction_band_eV": 0.99}], "formation_energy_with_fermi_level_at_valence_band_top_eV": {"+1": 3.38, "-1": 3.49}, "formation_energy_with_fermi_level_in_mid_gap_eV": 2.96, "growth_for_these_energies": {"favours_the_defect": "most", "chemical_potentials_from_elements_at_0_K_eV": {"N": -1.03, "Se": -0.52}, "in_equilibrium_with": ["N₂ gas at 1000 K and 1 bar", "solid La₂Se₃ (structure by analogy)"]}}, "ground_state": {"method": "r²SCAN+rVV10", "program": "our DFT code", "energy_above_hull_meV_per_atom": 0, "magnetic_order": "none"}, "notes_on_the_results": {"notes": ["Aligned by the mean electrostatic potential, HSE06's valence-band top lies 0.20 eV below r²SCAN+rVV10's, and its conduction-band bottom 0.06 eV above r²SCAN+rVV10's, whose gap is 0.79 eV with the supercell's settings. Unless it is said below, a deep level stays put while those edges move, so its depth changes by that edge's shift.", "The level (+1/−1) is where those two charges cross, but the charge 0 may be stable between them, since the search for a trapped hole found only one that has at most a quarter of its orbital on any one atom, and whose depth this method can't give. The charge of +1 may not be stable at all, since the state at a charge of 0 may lie lower.", "At a charge of −1, it has 2 Se at 1.92 to 2.02 Å and 1 La at 2.60 Å, where Se had 2 Se at 2.51 to 2.93 Å and 1 La at 3.05 Å, and lies 0.7 Å off the site. At a charge of +1, it has 2 Se at 1.92 to 2.01 Å, where Se had 2 Se at 2.51 to 2.93 Å and 1 La at 3.05 Å (of which 1 La is now 3.70 Å away and 1 Se is now 4.11 Å away), and lies 1.1 Å off the site, and one Se atom has moved 0.7 Å towards the defect's site.", "Much of the conduction-band bottom lies on La, whose 4f levels r²SCAN+rVV10 misplaces, so the defect's levels are less sure than usual.", "These further numbers aren't settled. A state at a charge of 0 isn't counted, since a carrier might trap itself more deeply. If it is counted, then by r²SCAN+rVV10's own states, at +1, 0 and −1, the metastable (0/−1) lies 0.02 eV above the valence-band top. At a charge of 0 the search for a trapped hole found one that is bound by 0.15 eV, but only 14% of it lies on its leading atom. The distortion that traps the hole costs 0.25 eV, so that its light would peak at 0.65 eV.", "The level (+1/−1) lies so near the valence-band top that the charge +1 may not be stable. Only the nearest neighbours are listed, so longer bonds may be left out.", "The remaining notes are on the crystal's structure and ground state.", "At its size, the gap in r²SCAN+rVV10 is typically 20 to 40% too narrow, by our tests, and can be under half the real one."]}, "run_times": {"this_property": ["Our DFT code, r²SCAN single point, 2 runs (58 atoms): 16 s (8 k-points) and 30 s (36 k-points) on 16 vCPUs (AMD EPYC).", "Our DFT code, r²SCAN single point with band energies, 6 runs (58 atoms, 18 k-points): from 30 s (bands at 4 k-points) to 71 s (bands at 25 k-points) on 16 vCPUs, summing to 5.2 min.", "Our DFT code, HSE06 single point with band energies (58 atoms, 4 k-points, bands at 2 k-points): 34 min on 32 vCPUs (AMD EPYC).", "Our DFT code, r²SCAN DFPT Γ-point phonons, permittivity and Born charges with their ground state (58 atoms, 18 k-points, further k-points of its own for the field's response): 15 min on 16 vCPUs (AMD EPYC).", "pydefect, finite-size charge corrections, 24 runs: 2 to 6 s each on 4 vCPUs (AMD EPYC), summing to 87 s.", "Its runs, timed or not, include those on the perfect crystal, and any on an element, but not those behind its hull of competing phases."]}}